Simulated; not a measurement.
{"step": "CH3NH* → CH3* + NH*", "face": "CoAl(110)", "about": "Part of a network of reactions for the thermal atomic layer deposition of CoAl on itself. The slab was cut from the crystal at rev-vdW-DF2's lattice (a = 2.839 Å), and is 6.2 Å thick, with its lowest 50% of atoms held and Al and Co outermost. It's the face that NiAl and RhAl have lowest in rev-vdW-DF2, and its surface energy is 5% above that of CoAl's own lowest, (210), at the middle of the film's range of chemical potentials. In rev-vdW-DF2's tests of this slab with Cl, CO and an adatom, a finer k-mesh than the energies' moved an energy of adsorption by up to 0.02 eV (0.8%), a wider cell (where the site was the same) by 0.006 eV (0.3%), and more held layers by 0.04 eV (1.9%), where the percentages are of those energies' mean size. The clean slab has no moment in rev-vdW-DF2, but r²SCAN+rVV10 has a magnetic state that is 41 meV an atom lower, which isn't used.", "method": "Plane-wave PAW DFT in our DFT code. rev-vdW-DF2 made the structures and vibrations, from starts that learned potentials proposed, and r²SCAN+rVV10, optB88-vdW and RPBE are single points on those structures. optB88-vdW is close kin to rev-vdW-DF2, so their agreement shows little, and RPBE has no dispersion, so it binds large fragments too weakly. A star marks what is adsorbed. Each fragment is alone in its cell on a clean face, where a film that grows is crowded and rough. Energies are electronic, with no zero-point energy unless they say so. The slab is Al32Co32, with its lowest 32 atoms held, in a cell of 0.91 nm² by 22.5 Å, with a dipole correction. Its k-mesh is 2×2 shifted for structures and 3×3 shifted for energies, which are extrapolated from a Gaussian smearing of 0.2 eV. Each energy had a search for lower electronic states. rev-vdW-DF2's also tested for a magnet, and the other methods have spin only where it found one. Wavenumbers are with the slab held still, so by the reduced mass the stretch of a bond to one of its atoms is too low, by up to about half where that atom is much the lighter. Reactants and products are each at their lowest found, and apart, from runs that aren't among those timed here. Atoms count as bonded within 1.22 times the sum of their covalent radii plus 0.1 Å, and hollows of different stacking aren't told apart.", "search": "The learned potential PET-MAD began 18 scans and 40 guesses with the bonds half made, and refined the lowest, which it also tried at 24 other places. Another learned potential climbed from 32 copies of the lowest tops. DFT tried 2 of the lowest paths, and a lower one may exist. Moves between sites and conformers are taken to be faster than the step. One calculator jumped between all these structures, which is the likely cause of any warning on its trajectory's energy.", "known_errors": ["Against 15 barriers of small molecules on Ru, Rh, Ir and NiAl, derived from measurements (three are those of functionals that match molecular beams, one of them RPBE), the mean absolute error was 0.41 eV (46% of the mean size) in rev-vdW-DF2, 0.50 (55%) in r²SCAN+rVV10, 0.35 (39%) in optB88-vdW and 0.16 (18%) in RPBE. On average rev-vdW-DF2 put the 7 from the gas 0.56 eV (77%) too low, the 5 splittings on the surface 0.29 eV (31%) too low and the 3 recombinations 0.28 eV (22%) too high. In rev-vdW-DF2, 29 differences between them of over 0.2 eV (0.87 on average) were 58% off, and 86% had the right sign. So rev-vdW-DF2 missed our pass mark (0.2 eV and 25%, with differences under 50% off and 85% right in sign). RPBE met it. Trends between faces are barely tested. No measured case had a halogen, a precursor or a large ligand, or was on Mo or a silicide.", "A random 162 steps were searched again on PET-MAD alone, about three times as hard and from another seed. In rev-vdW-DF2 its top was over 0.1 eV lower (about 14% of a typical barrier) in 24, and that much higher in 11. Only 10 of the lower ones were converged saddles that lead to the products, and those were at most 0.5 eV lower.", "As a test of the program alone, VASP made r²SCAN+rVV10 single points on the same structures for 1099 steps of smaller fragments without spin. Its barriers differed from our DFT code's by a mean 0.004 eV (0.6% of their mean size), and by at most 0.03."], "outcome": "The top is a saddle that was converged on DFT's forces, with a negative curvature along its mode. DFT relaxations from its two sides gave the structures before and after it. Those could stop at 0.05 eV/Å, so either may be a shelf and no true minimum.", "top_above_the_reactants_eV": {"rev-vdW-DF2": 1.27, "r²SCAN+rVV10": 1.34, "optB88-vdW": 1.31, "RPBE": 1.4, "range": "0.13 eV, 10% of their mean size (0.07 eV without RPBE)"}, "reaction_energy_eV": {"rev-vdW-DF2": -0.65, "r²SCAN+rVV10": -0.8, "optB88-vdW": -0.56, "RPBE": -0.44, "range": "0.36 eV, 59% of their mean size (0.24 eV without RPBE)", "signs": "agree"}, "rates": {"about": "By transition-state theory, at kT/h over the highest in free energy of the top and the two sides, with no tunnelling, diffusion or count of equivalent paths. Where two fragments meet, a constant is per site, and is to be multiplied by both coverages. The adsorbate's atoms vibrate harmonically on a rigid slab, with imaginary modes and those under 50 cm⁻¹ raised to that, which understates the entropy of what is loosely bound.", "°C": [200, 300, 400], "forward": {"rev-vdW-DF2_zero_point_change_to_the_top_eV": -0.1, "rev-vdW-DF2_prefactor_over_the_top_at_300_°C_per_s": "6.6e+12", "log10_rate_constant_per_s": {"rev-vdW-DF2": [0.3, 2.6, 4.2], "r²SCAN+rVV10": [-0.4, 1.9, 3.6], "optB88-vdW": [-0.1, 2.2, 3.8], "RPBE": [-1.0, 1.5, 3.2], "range": [1.3, 1.1, 1.0], "range_without_RPBE": [0.7, 0.7, 0.6]}}, "backward": {"rev-vdW-DF2_zero_point_change_to_the_top_eV": 0.05, "rev-vdW-DF2_prefactor_over_the_top_at_300_°C_per_s": "1.4e+13", "log10_rate_constant_per_s": {"rev-vdW-DF2": [-7.8, -4.1, -1.6], "r²SCAN+rVV10": [-10.2, -6.1, -3.2], "optB88-vdW": [-7.4, -3.8, -1.2], "RPBE": [-7.0, -3.4, -1.0], "range": [3.2, 2.7, 2.2], "range_without_RPBE": [2.8, 2.3, 2.0]}}}, "in_rev-vdW-DF2": {"apart": {"CH3NH*": "N to 1 Al and 1 Co", "CH3*": "C to 1 Al and 2 Co", "NH*": "N to 1 Al and 2 Co"}, "along_the_path": {"before": {"eV_against_the_top_on_the_structures_mesh": -1.29, "parting_C1–N5_Å": 1.48, "bonded": "N to 1 Al and 1 Co"}, "top": {"eV_against_the_top_on_the_structures_mesh": 0.0, "parting_C1–N5_Å": 1.89, "bonded": "C to 1 Co; N to 1 Al and 2 Co"}, "after": {"eV_against_the_top_on_the_structures_mesh": -1.72, "parting_C1–N5_Å": 2.92, "bonded": "C to 1 Al and 2 Co; H to 1 Co; N to 1 Al and 2 Co"}}, "at_the_top": {"bonds_to_the_slab_Å": {"C1–Co(s)": [2.24], "N5–Al(s)": [1.88], "N5–Co(s)": [1.98, 1.99]}, "own_bonds_Å": {"C1–H2": 1.1, "C1–H3": 1.09, "C1–H4": 1.09, "N5–H6": 1.02}, "bader_charge_e": -0.86, "bader_charges_e": {"C1": -0.06, "H2": 0.05, "H3": 0.03, "H4": 0.04, "N5": -1.3, "H6": 0.39}, "work_function_eV": {"clean": 5.0, "with_it": 4.35}, "d_band_centre_of_the_bonded_atoms_when_clean_eV": -0.72, "largest_move_of_a_slab_atom_Å": 0.26, "wavenumbers_cm-1": "617i 118 206 259 276 409 467 553 723 864 1068 1160 1371 1393 2870 3019 3092 3404", "structure_Å": "C1 0.00 0.00 2.24; H2 -0.28 -1.02 1.94; H3 0.93 -0.01 2.82; H4 -0.84 0.46 2.77; N5 0.35 1.52 1.18; H6 0.75 1.95 2.02; Co(s) 0.20 -0.09 0.02; Al(s) -0.92 2.31 0.04; Co(s) 1.72 2.07 -0.14"}}, "run_times": ["a search for a fragment's poses with the learned potential PET-MAD (70 atoms): 157 s on 16 vCPUs (AMD EPYC).", "a search for a step's saddles with the learned potential PET-MAD (70 atoms): 1,847 s on 16 vCPUs (AMD EPYC).", "rev-vdW-DF2 search for a saddle and its ends in our DFT code, with the learned potential PET-MAD choosing the steps (70 atoms): 565 s on 16 vCPUs (AMD EPYC).", "rev-vdW-DF2 relaxation of a slab in our DFT code (64 atoms): 17 s on 16 vCPUs (AMD EPYC).", "rev-vdW-DF2 single point on a slab in our DFT code, with a search for lower electronic states, 3 runs (64 to 70 atoms): 11 to 403 s each on 16 vCPUs (AMD EPYC).", "r²SCAN+rVV10 single point on a slab in our DFT code, with a search for lower electronic states, 2 runs (64 to 70 atoms): 62 to 72 s each on 16 vCPUs (AMD EPYC).", "optB88-vdW single point on a slab in our DFT code, with a search for lower electronic states, 2 runs (64 to 70 atoms): 23 to 33 s each on 16 vCPUs (AMD EPYC).", "RPBE single point on a slab in our DFT code, with a search for lower electronic states, 2 runs (64 to 70 atoms): 15 to 40 s each on 16 vCPUs (AMD EPYC).", "searches for saddles and their ends with a learned potential, and not DFT (70 atoms): 16 s on one shared H100.", "rev-vdW-DF2 force constants of an adsorbate by finite differences in our DFT code (70 atoms): 586 s on 16 vCPUs (Intel Xeon)."]}